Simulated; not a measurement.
{"formula": "Y5Ge3C", "space_group": "P6_3/mcm", "property": "electron–phonon coupling and superconductivity", "method": {"name": "An attempt at harmonic phonons and their coupling to the electrons by linear response in r²SCAN, without spin–orbit coupling", "program": "dft", "known_error": "In our tests, several metals that have been made had an imaginary phonon in PBEsol, and of the 48 that didn't, three had one in r²SCAN."}, "values": {"electron_phonon_coupling_lambda": null, "superconducting_temperature_K": null}, "structure": {"cell": {"a": 8.479, "c": 6.523}, "sites": [["Y", "4d", "1/3", "2/3", 0], ["Y", "6g", 0.2205, 0, 0.25], ["Ge", "6g", 0.5892, 0, 0.25], ["C", "2b", 0, 0, 0]], "relaxed_in": "r²SCAN", "starting_structure": "a calculated one from the Materials Project"}, "ground_state": {"method": "r²SCAN", "program": "dft", "energy_above_hull_meV_per_atom": 34, "magnetic_order": "none"}, "notes_on_the_results": {"notes": ["No value is given. In r²SCAN it has an imaginary harmonic phonon, of 3.0i meV at q = (0.5, 0, 0) in the reciprocal axes of the cell that is given. The crystal may distort, or be held by its atoms' own motion, or the functional may be wrong. A mode this small can also come from too few k-points. In that phonon, Y has 54% of the atoms' mean square displacement and Ge 45%. That displacement is 61% along c and 39% in the plane of a and b. Of the mean square motion between Y and its nearest neighbours (Ge, Y and C), 1% is along the bonds and the rest across them. The run stops at the first phonon past about 2.5i meV, so any that it hadn't reached may be more strongly imaginary."]}, "run_times": {"this_property": ["r²SCAN single point (18 atoms, 36 k-points): 9 s on 4 vCPUs (Intel Xeon Platinum 8488C).", "r²SCAN single point (18 atoms, 288 k-points): 6 s on 16 vCPUs (AMD EPYC 9R45).", "r²SCAN relaxation (18 atoms, 150 k-points, 2 steps): 8 s on 16 vCPUs (AMD EPYC).", "r²SCAN DFPT electron–phonon coupling with its ground state, Boltzmann resistivity and Eliashberg equations, stopped early after an imaginary phonon (18 atoms, 6×6×6 k-mesh, 2×2×2 q-mesh): 28 min on 60 vCPUs (AMD EPYC).", "Together these used 28 vCPU-hours."]}}